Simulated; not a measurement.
{"formula": "Ba2GeSi", "space_group": "Amm2", "property": "optical response and colour of a metal", "method": {"name": "r²SCAN", "program": "dft", "known_error": "In our tests on 21 metals, its reflectance near 633 nm missed the measured one by 4 percentage points in the median, but by 19 to 28 in copper, TiN and AuAl₂, and in an earlier test by 38 in VN."}, "notes": ["The spectrum is that of independent particles, without local fields or spin–orbit coupling. The free electrons' damping isn't calculated, but taken as 0.1 eV. The transitions between bands are smeared by 0.1 eV, and their lifetimes, which would smooth peaks and dips, are left out.", "A reflectance is a flat surface's at normal incidence, and the colour is that of its mirror reflection in daylight. They and ε are means over polarisations. The film is free-standing and has that mean ε, and the sunlight is AM1.5G. The sphere is far smaller than the wavelength, and a value for a range is a mean over photon energy.", "The lowest plasmon is taken as the first energy at which ε₁ rises through zero with an ε₂ under 2, or under 5 if that zero is sharp. The strongest peak of energy loss can lie far higher. Over 8 eV ε₁ often grazes zero, so the plasmon can be many eV wide, and another zero could have counted. Its energy hasn't been tested against measurement."], "structure": {"cell": {"a": 7.196, "b": 5.107, "c": 14.099}, "sites": [["Ba", "2a", 0, 0, 0], ["Ba", "2a", 0, 0, 0.2755], ["Ba", "2b", 0.5, 0, 0.1036], ["Ba", "2b", 0.5, 0, 0.8263], ["Ge", "4c", 0.3194, 0, 0.4671], ["Si", "4c", 0.1705, 0, 0.6349]], "relaxed_in": "r²SCAN", "starting_structure": "a calculated one from the Alexandria database"}, "values": {"unscreened_plasma_energy_of_free_electrons_eV": 1.77, "least_unscreened_plasma_energy_over_polarisations_eV": 1.26, "polarisation_of_plasmon_and_onset": "along b", "lowest_plasmon_eV": 10.65, "interband_onset_eV": null, "reflectance_percent": {"450 nm": 44, "550 nm": 42, "633 nm": 38, "650 nm": 37}, "permittivity_at_633_nm": {"ε1": 13, "ε2": 9.3}, "interband_ε2": {"0.5 eV": 11, "0.75 eV": 11, "1 eV": 8.1, "1.25 eV": 7.5, "1.5 eV": 6.9, "2 eV": 9.9, "3 eV": 14, "5 eV": 6.4}, "colour_CIELAB": {"L*": 71, "a*": -3, "b*": -3, "C*": 4}, "sunlight_absorbed_by_an_opaque_piece_percent": 61, "daylight_through_a_10_nm_film_percent": 31, "width_of_hyperbolic_range_eV": 0.0, "absorption_of_a_small_sphere_in_water_um2_per_um3": {"400 to 700 nm": 11, "700 to 1350 nm": 5.1}, "mean_interband_ε2_from_800_to_2500_nm": 8.7}, "ground_state": {"method": "r²SCAN", "program": "dft", "energy_above_hull_meV_per_atom": 17, "magnetic_order": "none"}, "notes_on_the_results": {"notes": ["The free electrons' plasma energy is 1.77 eV (1.7 along a, 2.2 along b and 1.3 along c). The plasmon is given for light polarised along b, where the crystal conducts best. That polarisation's ε₁ first rises through zero at 0.89 eV, but with an ε₂ of 5.0 that is too damped to count as a plasmon. With such a loss a zero counts only if its width is under a fifth of its energy, and this one's width is 0.35 eV. The lowest zero that is sharp, or has little loss, is the plasmon at 10.65 eV.", "Up to 8 eV, the mean ε₂ of the transitions between bands has a local peak of 15 at 2.5 eV. For light polarised along b, the ε₂ of the transitions between bands is already over 1 at 0.3 eV, the lowest energy that is looked at, so no onset is given. A clear window, in which it stays under 1 just above the plasmon, is looked for only where the plasmon lies under 5 eV.", "At 633 nm, depending on the polarisation, it reflects 40% along a, 35% along b and 39% along c, a contrast of 5 points.", "Between 0.5 and 5 eV, a small sphere of it in water absorbs with its most prominent peak at 0.86 eV, where its cross-section for each volume is 7.2 μm² per μm³ and ε is −0.89 + 5.4i for the polarisation that absorbs most. By 5 eV that cross-section has risen further, to 80. The sphere's plasmon needs ε₁ near −3.5 and a small ε₂.", "From 3.23 eV to 4.98 eV, ε₁ is negative for one polarisation and positive for another, and that is the widest of several such stretches. But to count as hyperbolic it has to be larger in size than ε₂ in both, and no such range is 0.05 eV wide. Within that stretch it comes nearest at 3.43 eV, where ε is −0.55 + 16i along a, 3.1 + 9.9i along b and −4.2 + 14i along c.", "The remaining notes are on the crystal's structure and ground state.", "Another structure of this formula, one from OQMD in space group Amm2 too but with its atoms arranged differently, lies 10 meV per atom below the crystal."]}, "run_times": {"this_property": ["r²SCAN single point with independent-particle optics (8 atoms, 216 k-points, 108-point k-mesh for the optics, 129 bands, k·p interpolation between the k-points): 2.0 min on 4 vCPUs (Intel Xeon)."]}}